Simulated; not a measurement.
{"formula": "Al2Se2S", "space_group": "I4_1md", "property": "lattice thermal conductivity", "of": {"temperature_K": 600}, "method": {"name": "the phonons' Boltzmann equation with three-phonon, four-phonon and isotope scattering, and wave-like tunnelling between branches, on forces from r²SCAN+rVV10", "program": "The DFT code, phono3py 4.13 and FourPhonon 1.3, with our own scripts for the force constants", "known_error": "In our test of r²SCAN near 300 K on 7 crystals with such strongly damped phonons, it was typically a factor of 1.4 from the measured value, and mostly too low."}, "notes": ["The crystal is taken as perfectly ordered, and any mixing of its elements on one kind of site, as in a solid solution, would usually lower the conductivity, and greatly if their masses differ widely.", "The conductivity is a mean over directions, for the perfect lattice as it is at 0 K, whether or not that survives to this temperature.", "The force constants were fitted to the forces in 128 randomly displaced supercells, with Born charges found by perturbation theory with r²SCAN.", "The strongest bonds set the cubic forces' share, which says little of a loosely held atom.", "The carriers' medians are weighted by the heat that each mode carries, and that of the free path needn't be the product of the other two. These medians follow whichever modes still carry the heat, so more scattering can raise them.", "Branches are counted from the lowest at each wavevector.", "The phonons' mesh has 810 wavevectors, and a listed mode's share of the heat is that of all its equivalent wavevectors together. The modes nearest Γ also stand for the longer waves that the mesh misses, so their shares, and those of the lowest frequencies, depend on the mesh. The four-phonon rates are sampled at random, so the lifetime and share of a mode that is scattered mostly that way can be far off.", "Tunnelling between branches is in the conductivity, and is left out of the shares of the heat and of the medians.", "Wavevectors q are in the reciprocal axes of the conventional cell.", "The remaining notes are on the crystal's structure and ground state.", "The gap in r²SCAN+rVV10 is typically 20 to 30% too narrow, by our tests."], "caution": "Some of these results are doubtful; see the notes after them.", "values": {"conductivity_W_per_m_K": 1.9, "conductivity_by_axis_W_per_m_K": {"a": 1.9, "b": 1.9, "c": 1.7}, "isotopically_pure_conductivity_W_per_m_K": 1.9, "conductivity_in_100_nm_grains_W_per_m_K": 1.3, "conductivity_by_axis_within_one_100_nm_grain_W_per_m_K": {"a": 1.4, "b": 1.4, "c": 1.1}, "frequency_below_which_heat_is_carried_in_100_nm_grains_cm-1": {"50%": 41, "90%": 168}, "percent_of_heat_by_the_lowest_three_branches_in_100_nm_grains": 74, "lattice_thermal_diffusivity_mm2_per_s": 1.3, "isochoric_heat_capacity_MJ_per_m3_K": 1.49, "heat_carriers": {"median_free_path_nm": 36, "median_speed_km_per_s": 2.4, "median_lifetime_ps": 15, "percent_of_heat_capacity_that_carries_half_the_heat": 0.51}, "frequency_below_which_heat_is_carried_cm-1": {"50%": 33, "90%": 121}, "percent_of_heat_by_frequency_cm-1": {"0 to 20": 18, "20 to 40": 45, "40 to 60": 18, "60 to 80": 4, "80 to 100": 2, "100 to 120": 2, "120 to 140": 2, "140 to 160": 0, "160 to 180": 4, "over 180": 4}, "percent_of_heat_by_branch": {"1": 22, "2": 40, "3": 21, "4": 2, "5": 1, "6": 1, "7 to 30": 13}, "modes_that_carry_the_most_heat": [{"branch": 2, "at": "q = (1/9, 0, 0)", "equivalent_wavevectors": 4, "frequency_cm-1": 14, "speed_km_per_s": 2.6, "lifetime_ps": 170, "percent_of_heat": 9.2}, {"branch": 2, "at": "q = (1/9, 0, 1/5)", "equivalent_wavevectors": 8, "frequency_cm-1": 23, "speed_km_per_s": 2.8, "lifetime_ps": 41, "percent_of_heat": 5.0}, {"branch": 3, "at": "q = (1/9, 0, 1/5)", "equivalent_wavevectors": 8, "frequency_cm-1": 34, "speed_km_per_s": 4.2, "lifetime_ps": 19, "percent_of_heat": 4.9}, {"branch": 3, "at": "q = (1/9, 0, 0)", "equivalent_wavevectors": 4, "frequency_cm-1": 27, "speed_km_per_s": 5.0, "lifetime_ps": 19, "percent_of_heat": 3.7}, {"branch": 3, "at": "q = (0, 0, 1/5)", "equivalent_wavevectors": 2, "frequency_cm-1": 25, "speed_km_per_s": 4.0, "lifetime_ps": 44, "percent_of_heat": 3.3}, {"branch": 2, "at": "q = (1/9, 1/9, 0)", "equivalent_wavevectors": 4, "frequency_cm-1": 25, "speed_km_per_s": 3.1, "lifetime_ps": 45, "percent_of_heat": 3.1}, {"branch": 2, "at": "q = (1/9, 1/9, 1/5)", "equivalent_wavevectors": 8, "frequency_cm-1": 29, "speed_km_per_s": 2.9, "lifetime_ps": 27, "percent_of_heat": 3.0}, {"branch": 2, "at": "q = (0, 0, 1/5)", "equivalent_wavevectors": 2, "frequency_cm-1": 15, "speed_km_per_s": 2.3, "lifetime_ps": 86, "percent_of_heat": 2.2}], "heat_capacity_weighted_anharmonic_linewidth_percent_of_frequency": 4.4, "that_linewidth_without_four_phonon_scattering_percent": 2.0, "cubic_forces_at_classical_thermal_displacements_percent_of_harmonic": 24, "four_phonon_percent_of_heat_carrying_phonons_scattering": 34, "tunnelling_percent_of_conductivity": 11}, "structure": {"cell": {"a": 6.949, "c": 11.098}, "sites": [["Al", "8b", 0, 0.234, 0], ["Se", "8b", 0, 0.244, 0.2166], ["S", "4a", 0, 0, 0.6409]], "relaxed_in": "r²SCAN+rVV10", "starting_structure": "a calculated one from the Open Quantum Materials Database"}, "ground_state": {"method": "r²SCAN+rVV10", "program": "dft", "energy_above_hull_meV_per_atom": 64, "magnetic_order": "none"}, "notes_on_the_results": {"notes": ["The conductivity would be 69% higher without four-phonon scattering, and 1% lower in the relaxation-time approximation. The rise without four-phonon scattering is more than those collisions' share suggests, partly since it rests on modes with little other scattering, which are sampled coarsely.", "Our own correction for the longest sound waves, which phono3py's mesh samples poorly, gives 15% of the conductivity.", "The grains' walls are taken to scatter every phonon. The conductivity in grains includes 0.21 W/(m K) of tunnelling, which was calculated again with the walls' scattering added to the modes' widths. The values by axis within one grain include tunnelling.", "Tunnelling isn't calculated again for the mean values without four-phonon scattering and with one isotope of each element, but is held at 0.21 W/(m K).", "By the fitted force constants, the lowest optical mode at Γ is 64 cm⁻¹, moving the atoms mostly perpendicular to c, with 81% of its kinetic energy on Se and 19% on Al; and the lowest mode of the waves that double the cell, at q = (1/2, 0, 1/2), is 23 cm⁻¹, moving the atoms mostly perpendicular to c, with 62% of its kinetic energy on Se, 20% on S and 18% on Al. Under 40 cm⁻¹ the fit can be off by tens of cm⁻¹, and can hide a weak instability. A mode can be low because its atoms are heavy, so these shares needn't show which atom is held most loosely.", "At 600 K its phonons are strongly damped. Heat then also shifts their frequencies, which is left out, and can change the value by a third or more.", "A separate calculation of its harmonic spectrum, by frozen waves, found no imaginary mode at its own wavevectors."]}, "run_times": {"this_property": ["Drawing of randomly displaced supercells: 1 s on 4 vCPUs (AMD EPYC).", "r²SCAN+rVV10 single point, 132 runs: from 6 s (30 atoms, 9 k-points) to 21 s (40 atoms, 9 k-points) on 16 vCPUs, summing to 24 min.", "r²SCAN DFPT permittivity and Born charges with their ground state (10 atoms, 32 k-points, 216-point k-mesh for the density and further k-points of its own for the field's response): 67 s on 4 vCPUs (AMD EPYC).", "phono3py and FourPhonon, phonon Boltzmann transport with three-phonon scattering and randomly sampled four-phonon processes, after a fit of force constants to given forces (10 atoms, 810 three-phonon q-points): 2.5 min on 16 vCPUs (AMD EPYC).", "Together these used 7.1 vCPU-hours."]}}